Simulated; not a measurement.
{"formula": "ScTiB4", "space_group": "Immm", "property": "electric field gradients and quadrupole couplings", "method": {"name": "r²SCAN", "program": "dft", "known_error": "In our tests on 74 crystals, 83 quadrupole couplings of various elements lay typically 10% from the measured ones, and within 25% four times in five, though small ones can be far off."}, "notes": ["The gradients are for atoms at rest. Vzz is the tensor's principal value of largest size. A coupling is the size of eQVzz/h, for the isotope's tabulated quadrupole moment Q (Stone, IAEA, INDC(NDS)-0833, 2021)."], "caution": "Some of these results are doubtful; see the notes after them.", "values": {"sites": {"Sc": {"Vzz_1e21_V_per_m2": 1.28, "asymmetry": 0.25, "isotope": "45Sc", "quadrupole_coupling_size_MHz": 6.81, "highest_NQR_line_MHz": 1.45}, "Ti": {"Vzz_1e21_V_per_m2": 2.51, "asymmetry": 0.17, "isotope": "49Ti", "quadrupole_coupling_size_MHz": 15.0, "highest_NQR_line_MHz": 3.2}, "B": {"Vzz_1e21_V_per_m2": 0.49, "asymmetry": 0.13, "Vzz_axis": "at 78° to its shortest bond (to B)", "isotope": "11B", "quadrupole_coupling_size_MHz": 0.477, "highest_NQR_line_MHz": 0.239}}}, "structure": {"cell": {"a": 3.078, "b": 5.337, "c": 6.751}, "sites": [["Sc", "2a", 0, 0, 0], ["Ti", "2c", 0.5, 0.5, 0], ["B", "8l", 0, 0.3337, 0.2489]], "relaxed_in": "r²SCAN", "starting_structure": "a calculated one from the Alexandria database"}, "ground_state": {"method": "r²SCAN", "program": "dft", "energy_above_hull_meV_per_atom": 20, "magnetic_order": "none"}, "notes_on_the_results": {"notes": ["Among the atoms of B, Vzz lies along 2 different directions.", "By Löwdin's projections, B's p orbital along the axis of Vzz holds 0.91 electrons, and the two across it 0.88 each on average. These counts move charge from anions to cations, so they compare only between sites with like neighbours, and to about 0.03 electron. In our tests an imbalance of under 0.2 electron followed the gradient poorly.", "At Sc and Ti, a coarser mesh of k-points may change the gradient by up to a quarter, or by 0.04 × 10²¹ V/m² where it is small.", "The remaining notes are on the crystal's structure and ground state.", "Another structure of this formula, one from OQMD in space group P6/mmm, lies 18 meV per atom below the crystal."]}, "run_times": {"this_property": ["r²SCAN single point with electric field gradients (6 atoms, 6,912 k-points): 8 s on 16 vCPUs (AMD EPYC).", "r²SCAN single point with electric field gradients (6 atoms, 3,600 k-points): 13 s on 4 vCPUs (AMD EPYC).", "r²SCAN single point (6 atoms, 1,728 k-points): 14 s on 4 vCPUs (Intel Xeon).", "Together these used 3.9 vCPU-minutes."]}}